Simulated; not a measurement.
{"formula": "MnP2O7", "space_group": "P-1", "property": "band gap and magnetic moments under pressure", "method": {"name": "r²SCAN+U (U = 1.7 eV on Mn), from cells of slightly less and more volume with the shape and atoms relaxed, at 0 K", "program": "dft", "known_error": "In our tests of r²SCAN on nine mostly stiff crystals without moments, the gap's dE/d ln V was on average 1.0 eV from the measured one and its dE/dP 7 meV per GPa, though a soft crystal's error per GPa can be many times that, and those tests say nothing of a magnet's slopes."}, "notes": ["The remaining notes are on the crystal's structure and ground state.", "In our tests on oxides, the gap in r²SCAN with a U missed measured ones by 0.5 eV on average, and was about as often too wide as too narrow.", "r²SCAN+U can choose the wrong magnetic order, or give one to a crystal that really has none."], "values": {"gap_slope_with_pressure_meV_per_GPa": 69.0, "gap_slope_with_log_volume_eV": -5.1, "least_direct_gap_slope_with_log_volume_eV": -5.05, "log_moment_slope_with_log_volume": 0.19, "hydrostatic_bulk_modulus_GPa": 74.0}, "structure": {"cell": {"a": 4.684, "b": 6.744, "c": 7.778, "alpha": 91.31, "beta": 92.82, "gamma": 105.45}, "sites": [["Mn", "1a", 0, 0, 0], ["Mn", "1h", 0.5, 0.5, 0.5], ["P", "2i", 0.0229, 0.6378, 0.2616], ["P", "2i", 0.3886, 0.7544, 0.8109], ["O", "2i", 0.1231, 0.8289, 0.1579], ["O", "2i", 0.1452, 0.3331, 0.5816], ["O", "2i", 0.1929, 0.534, 0.864], ["O", "2i", 0.2045, 0.9081, 0.8236], ["O", "2i", 0.2954, 0.5626, 0.3047], ["O", "2i", 0.3448, 0.2093, 0.0618], ["O", "2i", 0.4548, 0.7344, 0.622]], "relaxed_in": "r²SCAN+U (U = 1.7 eV on Mn)", "starting_structure": "a calculated one from the Materials Project"}, "ground_state": {"method": "r²SCAN+U", "program": "dft", "energy_above_hull_meV_per_atom": 0, "band_gap_eV": 1.93, "magnetic_order": "antiferromagnetic"}, "notes_on_the_results": {"notes": ["With 2% less and more volume (steps of 0.02 in ln V), and the shape and atoms relaxed, in the same magnetic order, the pressure changes by +1.52 and −1.44 GPa, which is a bulk modulus of 74.0 GPa. Each 1% of volume changes a by 0.31%, b by 0.22% and c by 0.35%, and the angles too.", "The r²SCAN+U gap changes by +101 meV when squeezed and by −103 meV when stretched, so dE/d ln V is −5.10 eV and dE/dP is 69.0 meV per GPa.", "The least direct gap changes by +100 meV when squeezed and by −102 meV when stretched, so its dE/d ln V is −5.05 eV and its dE/dP is 68.3 meV per GPa.", "The integral of the spin density's size, which is 0.34 μB per atom, changes by −0.34% when squeezed and by +0.41% when stretched, so d ln m/d ln V is 0.19."]}, "run_times": {"this_property": ["r²SCAN+U relaxation in a fixed cell, 11 runs (40 atoms, 90 k-points, spin-polarised): from 70 s (5 steps) to 2.1 min (6 steps) on 16 vCPUs (AMD EPYC), summing to 18 min.", "r²SCAN+U single point with band energies, 3 runs (40 atoms, 90 k-points, spin-polarised): from 52 s (bands at 28 k-points) to 95 s (bands at 40 k-points) on 16 vCPUs (AMD EPYC), summing to 3.4 min.", "Together these used 5.7 vCPU-hours."]}}